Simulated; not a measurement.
{"formula": "C18H10N2S2", "space_group": "Pmn2_1", "property": "band gap", "method": {"name": "HSE06, without phonons or spin–orbit coupling, but for the values that name the coupling", "program": "dft", "known_error": ""}, "notes": ["HSE06's band edges were sought on its k-mesh, at points where the ground state's bands lie at or near their edges, and where its own levels pointed to a narrower gap. So a place that symmetry doesn't fix is usually taken from those bands, and is only rough.", "Coordinates of k are in the reciprocal axes of the conventional cell."], "structure": {"cell": {"a": 23.369, "b": 7.449, "c": 3.822}, "sites": [["C", "4b", 0.0581, 0.0455, -0.0015], ["C", "4b", 0.0582, 0.8657, 0.0841], ["C", "4b", 0.1072, 0.1497, 0.071], ["C", "4b", 0.1074, 0.7922, 0.2493], ["C", "4b", 0.1119, 0.6114, 0.3576], ["C", "4b", 0.1552, 0.9092, 0.2996], ["C", "4b", 0.162, 0.5478, 0.5], ["C", "4b", 0.2058, 0.8398, 0.4485], ["C", "4b", 0.2093, 0.6628, 0.5443], ["H", "4b", 0.0751, 0.5241, 0.3284], ["H", "4b", 0.1067, 0.2916, 1.0034], ["H", "4b", 0.1655, 0.4078, 0.5757], ["H", "4b", 0.2419, 0.9287, 0.4844], ["H", "4b", 0.2487, 0.6124, 0.6567], ["N", "4b", 0.1543, 0.0859, 0.2095], ["S", "2a", 0, 0.1518, 0.7943], ["S", "2a", 0, 0.7251, 0.9815]], "relaxed_in": "r²SCAN+rVV10", "starting_structure": "a measured one from the Crystallography Open Database"}, "values": {"band_gap_eV": 3.04, "gap_type": "indirect", "valence_top_at": "zone-boundary point k = (0.5, 0, 0.5)", "conduction_bottom_at": "zone-boundary point k = (0, 0.5, 0)", "least_direct_gap_eV": 3.13, "least_direct_gap_at": "near k = (0, 0.33, 0)", "band_gap_with_spin_orbit_eV": 3.04}, "ground_state": {"method": "r²SCAN+rVV10", "program": "dft", "energy_above_hull_meV_per_atom": 228, "band_gap_eV": 2.35, "magnetic_order": "none"}, "notes_on_the_results": {"notes": ["Spin–orbit coupling doesn't change the gap in r²SCAN on this structure, and so is taken not to change HSE06's.", "The remaining notes are on the crystal's structure and ground state.", "Its volume ends 6% smaller than in the measured structure from which it began. The calculation leaves out thermal and zero-point expansion."]}, "run_times": {"this_property": ["HSE06 single point with band energies (64 atoms, 18 k-points, bands at 6 k-points): 85 s on 32 vCPUs (Intel Xeon).", "r²SCAN single point, 2 runs (64 atoms): 16 s (18 k-points) and 41 s (64 k-points) on 16 vCPUs (Intel Xeon).", "r²SCAN single point with band energies, 2 runs (64 atoms, 18 k-points): 21 s (bands at 60 k-points) and 21 s (bands at 30 k-points) on 16 vCPUs (AMD EPYC).", "r²SCAN+SOC single point with band energies (64 atoms, 18 k-points, with a search for the band edges over many further k-points): 94 s on 16 vCPUs (AMD EPYC).", "Together these used 97 vCPU-minutes.", "Of these, the runs added for a study of the band edges with spin–orbit coupling (methods run: r²SCAN, r²SCAN+SOC) used 51 vCPU-minutes.", "A calculation may also rest on runs that weren't added for it."]}}